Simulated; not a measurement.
{"formula": "BaLa2Cr2TiO9", "space_group": "Cmmm", "property": "surface energy and band edges", "of": {"face": "(0 2 1)", "terminations": ["LaO2 (out of LaO3), with Ti at 0.57 Å beneath it as cut", "O (out of LaO3), with Cr at 0.57 Å, BaO3 at 1.16 Å, Cr at 1.74 Å, LaO3 at 2.35 Å and Ti at 2.93 Å beneath it as cut"]}, "method": {"name": "r²SCAN+U (U = 1 eV on Cr and 1.4 eV on Ti) on a slab", "program": "dft"}, "notes": ["The cut shares one plane's atoms unevenly between the two sides, and a face that ends in a whole plane can have very different values.", "The cut breaks 17.7 La–O (2.74 to 2.83 Å), 9.8 Ba–O (2.83 to 2.88 Å), 5.9 Cr–O (1.96 to 1.98 Å) and 3.9 Ti–O (1.95 to 1.96 Å) bonds per nm², for the two new faces together.", "The slab's two sides differ, so its energy and stress are their means, and any pair of numbers is in the order of the terminations.", "With a U, the d or f electrons at a face may have several states, and no other was sought.", "The slab is bare and stoichiometric. A learned potential (PET-OMat) chose its cut.", "The remaining notes are on the crystal's structure and ground state.", "In our tests on oxides, the gap in r²SCAN with a U missed measured ones by 0.5 eV on average, and was about as often too wide as too narrow.", "r²SCAN+U can choose the wrong magnetic order, or give one to a crystal that really has none."], "caution": "Some of these results are doubtful; see the notes after them.", "values": {"mean_surface_energy_J_per_m2": null, "ionisation_energy_eV": null, "electron_affinity_eV": null}, "structure": {"cell": {"a": 5.571, "b": 16.546, "c": 3.916}, "sites": [["Ba", "2a", 0, 0, 0], ["La", "4i", 0, 0.329, 0], ["Cr", "4j", 0, 0.1672, 0.5], ["Ti", "2c", 0.5, 0, 0.5], ["O", "2b", 0.5, 0, 0], ["O", "4f", 0.25, 0.25, 0.5], ["O", "4i", 0, 0.1738, 0], ["O", "8q", 0.2375, 0.4135, 0.5]], "relaxed_in": "r²SCAN+U (U = 1 eV on Cr and 1.4 eV on Ti)", "starting_structure": "a calculated one from the Materials Project", "slab": {"atoms": 150, "thickness_A": 17.7, "surface_cell": {"a": 5.57, "b": 18.31, "gamma": 90.0}}}, "ground_state": {"method": "r²SCAN+U", "program": "dft", "energy_above_hull_meV_per_atom": 19, "magnetic_order": "antiferromagnetic"}, "notes_on_the_results": {"notes": ["As cut, the slab has an electric field inside, from a polar cut or from charge that passes between its sides, and it wasn't relaxed. Another termination of this face needn't have one. Such a field tilts a slab's levels, and makes its energy depend on its thickness. So its figures are unreliable, and none is given as a value."], "on_the_method": {"known_error": "None applies, since it gives no value."}}, "run_times": {"this_property": ["The learned potential PET-OMat, first guess at the structure, which DFT may not use (30 atoms): 11 s on 4 vCPUs (AMD EPYC).", "The learned potential PET-OMat, screening and relaxations of candidate slabs, 8 runs: from 11 s (at most 96 atoms) to 8.4 min (at most 200 atoms, 7 faces) on 16 vCPUs, summing to 25 min.", "r²SCAN+U single point, 26 runs (spin-polarised): from 13 s (30 atoms, 42 k-points) to 27 min (90 atoms, 100 k-points, cell with vacuum) on 16 vCPUs, summing to 2.1 h.", "r²SCAN+U single point, 5 runs (spin-polarised, cell with vacuum): from 21 min (150 atoms, 30 k-points) to 50 min (180 atoms, 28 k-points) on 32 vCPUs (AMD EPYC), summing to 2.7 h.", "r²SCAN+U relaxation in a fixed cell, 6 runs (spin-polarised, cell with vacuum): from 98 s (60 atoms, 6 k-points, 8 steps) to 12 min (180 atoms, 4 k-points, 8 steps) on 16 vCPUs (AMD EPYC), summing to 25 min.", "r²SCAN+U single point with band energies, 4 runs (spin-polarised): from 15 s (30 atoms, 36 k-points, bands at 1 k-point) to 19 min (180 atoms, 6 k-points, bands at 17 k-points, cell with vacuum) on 16 vCPUs (AMD EPYC), summing to 27 min.", "HSE06 single point with band energies (30 atoms, 36 k-points, bands at 1 k-point, spin-polarised): 91 s on 16 vCPUs (AMD EPYC).", "HSE06 single point, 3 runs (spin-polarised, cell with vacuum): from 2.7 min (60 atoms, 4 k-points) to 6.1 min (120 atoms, 2 k-points) on 16 vCPUs (AMD EPYC), summing to 12 min.", "Together these used 144 vCPU-hours.", "These runs were for 8 cuts of its faces together."]}}